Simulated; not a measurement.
{"material": "amorphous C₃₅B₃₀N₂₄Si₁₁ at 2.765 g/cm³", "nominal_atomic_percent": {"B": 30.0, "C": 35.0, "N": 24.0, "Si": 11.0}, "how_its_cells_were_made": "Learned potentials (NEPs) cooled 6 melts of about 100 atoms (starting temperature 4200 to 5000 K) at 9.1 to 39 K/ps, at the stated density. Of several coolings of each, the amorphous one of lowest energy was annealed by the learned potential PET-MAD. The amorphous ones were 5 from NEP89. VASP, in r²SCAN+rVV10 without spin, then relaxed each glass's atoms at 0 K. Springs hindered gas molecules from forming while it was hot. The density is an input. So fast a quench leaves far more dangling bonds than a real film has, and the composition may really crystallise or unmix.", "remarks": ["Some of these results are doubtful; see the notes after them."], "cells": 5, "density": {"method": "It's an input.", "g_per_cm3": 2.77}, "pressure": {"method": "The static pressure at that density, in r²SCAN+rVV10 by our DFT code.", "known_error": "It was within 1.5 GPa of VASP's in 19 films. It depends on the quench, and isn't a prediction of a deposited film's stress.", "gpa": 4.8}, "thermal_conductivity": {"method": "Calculated by the harmonic theory of Allen and Feldman, in r²SCAN+rVV10 without spin, by our plane-wave PAW DFT code. That relaxed each cell's atoms again at its volume, to 0.003 eV/Å, and found its force constants by perturbation theory, at 500 eV and the k-point (¼, ¼, ¼). They were interpolated to 4×4×4 wavevectors, with the long-ranged forces of the Born charges. Those forces are left out in cells 1, 4 and 5, and the levels there are smeared by 0.05 eV. A mode's diffusivity sums its couplings to the others by the heat flux, and we gave that sum's delta function a Gaussian's standard deviation of 2.3 meV, which is four spacings of the lower half of the modes. The modes have Bose–Einstein statistics, and the structure is frozen at every temperature. Anharmonicity, the long free paths of sound waves, any electrons' heat and a film's interfaces are left out.", "known_error": "It failed its check, and can read far too low. For 17 films of silicon nitride, silicon and carbon at room temperature, it gave a median 0.7 of the measured value, and 0.4 to 1.0 for eight in ten. It told them apart no better than one constant does. Hydrogenated silicon came out at a third of the measured value, and a bulk diamond-like carbon at under a tenth. Three carbon films read 0.8 to 1.5 at room temperature, and 0.4 to 0.9 at 100 K.", "numerical_tests": "In tests on ten networks' cells, more k-points moved the value at 300 K by 1% or less, and the Born charges' forces by up to 3%. Twice the atoms raised silicon's by 11%. VASP's force constants, with our own sum, agreed within about 1% in one cell.", "cautions": ["Some of these results are doubtful; see the notes after them."], "at_300_k_w_per_m_k": 1.6, "its_standard_error_over_the_cells": 0.02, "by_cell_at_300_k_w_per_m_k": {"1": 1.59, "2": 1.62, "3": 1.63, "4": 1.63, "5": 1.53}, "thermal_diffusivity_at_300_k_mm2_per_s": 0.726, "by_temperature_w_per_m_k": {"100 K": 0.46, "150 K": 0.811, "200 K": 1.13, "250 K": 1.39, "300 K": 1.6, "400 K": 1.9, "500 K": 2.09, "600 K": 2.21}, "notes_on_the_results": {"cautions": ["In every cell, halving or doubling the Gaussian changes the value at 100 K by 18 to 28%.", "Cell 4: Its response to a field was very uneven, or off by over 10% by the program's estimate, so it was run again without the field."]}}, "minimum_thermal_conductivity": {"method": "Cahill and Pohl's formula, for comparison, with the speeds of sound from Voigt's averages of VASP's r²SCAN+rVV10 elastic constants. For those a learned potential proposed how the ions follow a strain.", "known_error": "For 17 films, the value at 300 K was a median 0.75 of the measured one, and 0.55 to 1.5 for eight in ten. It told them apart no better than one constant does.", "longitudinal_and_transverse_speeds_km_per_s": [11.7, 6.69], "at_300_k_w_per_m_k": 1.8, "at_high_temperature_w_per_m_k": 3.4}, "thermodynamics": {"method": "Our harmonic sums over the same r²SCAN+rVV10 modes of our DFT code, at constant volume.", "known_error": "They weren't checked against measurements. They leave out anharmonicity, expansion, the glass transition and the configurational entropy.", "heat_capacity_j_per_g_k": {"100 K": 0.139, "150 K": 0.302, "200 K": 0.476, "250 K": 0.644, "300 K": 0.798, "400 K": 1.05, "500 K": 1.23, "600 K": 1.36}, "vibrational_entropy_at_300_k_j_per_k_and_mole_of_atoms": 7.07, "zero_point_energy_mev_per_atom": 138.0}, "vibrations": {"method": "Our sums over the same harmonic r²SCAN+rVV10 modes and Allen–Feldman diffusivities of our DFT code, with the cells pooled. A participation ratio is 1 where all atoms share a mode's energy equally.", "known_error": "They weren't checked against measurements. In four cells of various glasses, VASP's wavenumbers agreed within about 5 cm⁻¹ (root mean square). So small a cell describes the lowest band poorly, and overstates a localised mode's participation ratio.", "columns": ["per cent of the modes", "their mean diffusivity in mm²/s", "per cent of the conductivity at 300 K", "their mean participation ratio at Γ", "per cent of the infrared intensity at Γ, by the Born charges of cells 2 and 3"], "by_wavenumber_per_cm": {"0 to 100": [0.4, 4.67, 5.5, 0.06, 0.0], "100 to 200": [3.4, 1.416, 14.2, 0.35, 0.4], "200 to 300": [7.2, 0.935, 18.5, 0.43, 1.3], "300 to 400": [9.1, 0.787, 17.6, 0.43, 2.1], "400 to 500": [9.5, 0.714, 14.4, 0.49, 3.7], "500 to 600": [9.9, 0.637, 11.3, 0.47, 4.2], "600 to 700": [10.2, 0.556, 8.3, 0.46, 6.1], "700 to 800": [9.0, 0.455, 4.8, 0.43, 6.7], "800 to 900": [7.8, 0.365, 2.6, 0.36, 8.7], "900 to 1000": [7.7, 0.272, 1.5, 0.32, 10.7], "1000 to 1100": [6.6, 0.199, 0.7, 0.27, 11.1], "1100 to 1200": [6.6, 0.156, 0.4, 0.23, 15.5], "1200 to 1300": [5.4, 0.115, 0.2, 0.18, 14.8], "1300 to 1400": [3.9, 0.073, 0.1, 0.11, 10.7], "1400 to 1500": [1.9, 0.015, 0.0, 0.05, 2.7], "1500 to 1600": [1.3, 0.006, 0.0, 0.04, 1.0], "1600 to 1700": [0.1, 0.0, 0.0, 0.02, 0.1], "2000 to 2100": [0.1, 0.0, 0.0, 0.02, 0.0]}}, "notes_on_the_results": {"remarks": ["1 of the 6 melts ended with crystallites or stacked layers, and is left out."]}, "run_times": ["r²SCAN+rVV10 relaxation, perturbation theory and Allen–Feldman sums in our DFT code, 3 runs (100 atoms): 317 to 362 s each on 16 vCPUs (AMD EPYC).", "r²SCAN+rVV10 relaxation, perturbation theory with a field and Allen–Feldman sums in our DFT code, 3 runs (100 atoms): 464 to 489 s each on 16 vCPUs (AMD EPYC)."]}